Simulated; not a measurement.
{"subject": "A step of wet etching: the Si–F bond of SiH₂(SiH₃)–F, attacked in water by water, helped by HF, with 3 further water molecules", "context": "The cluster is a free molecule that stands for one site of silicon after a halogen's etch, with no lattice to hold it. The etchant is met in dilute HF. Clusters and etchants are crossed systematically, so this needn't be a workable etch, and one step's rate isn't a film's etch rate.", "cluster_smiles": "[SiH3][SiH2:1][F:2]", "etchant_smiles": "[OH2:3].F", "numbered_atoms": "1 is the centre, 2 leaves it, and 3 or an atom like it attacks. Protons on N, O, S and halogens are free to move, so the names are of the starting forms.", "total_charge": 0, "method": {"search": "A learned potential (OrbMol-v2), with a correction for the solvent that we fitted to DFT, searched at random for the complexes, intermediates and saddles, with protons passing directly or by way of the other molecules. It kept only paths on which the named etchant breaks the named bond, though a water may bind the centre too, and which leave the cluster's other bonds whole. So an attack by another of the molecules, on another bond or on a capping group may be faster. Most of that search ran on a quicker network that we taught to copy the potential, which then refined the lowest. All structures are closed shells, so no path by way of radicals, or of the solid's own electrons and holes, was searched.", "structures_and_vibrations": "B3LYP-D4 in PySCF, in a C-PCM continuum of water with SMD's radii (but at least 2 Å for metals), then converged the lowest candidates, followed each saddle downhill to both its ends by relaxations in short steps, and gave the vibrations, by differences of its forces. Its basis is def2-SVP on H to F, and def2-TZVP on heavier atoms without the main groups' f functions, with diffuse functions on N, chalcogens and halogens. Every structure, vibration and energy here is from DFT or beyond. ", "energies": "Final energies are single points by PySCF, in the def2-TZVPD basis with density fitting, in SMD's continuum of water at 25 °C, with SMD18's radii for Br and I and at least 2 Å for each metal. Elements past Kr have def2's scalar-relativistic core potentials, and there is no other relativity, no spin–orbit coupling and no counterpoise correction. The second continuum is C-PCM, with 1.2 times the van der Waals radii (1.32 Å for H, and at least 2.4 Å for metals) and no surface tensions. The values in a vacuum are on the same structures. There most ions with two or more negative charges don't bind their last electrons, which only the basis holds in. CCSD(T) is a composite estimate of its basis limit in a vacuum, with ωB97M-V's solvation energy added: Hartree–Fock in quadruple zeta, MP2's correlation extrapolated from triple and quadruple zeta (both by PySCF), and Psi4's DLPNO-CCSD(T) less its local MP2 in triple zeta, with its normal cut-offs, but for a tight one on pairs and looser ones on triples. The bases are jun-cc-pV(n+d)Z for H, B to F and Al to Cl, cc-pwCVnZ for the d block, and aug-cc-pwCVnZ less its highest diffuse shell for the heavier p block, with core potentials from Cu on. The d block's outer cores and the heavier p block's d shells are correlated, and other cores are frozen. On 14 small reactions of ours, the local approximation was 0.014 eV (0.6% of their mean size) from canonical CCSD(T) on average, and at most 0.04 eV (3%), and bound every complex a little too weakly.", "charges_and_bond_orders": "Charges, Wiberg's bond orders (both in intrinsic atomic orbitals) and frontier levels are ωB97M-V's in SMD. Atoms are numbered by their lines in that point's own structure, and angles are in degrees.", "free_energies": "A free energy adds to each method's energy the zero-point and thermal terms of a rigid rotor and harmonic oscillator, with Grimme's free-rotor entropy for soft modes, at 1 mol/L. Each state is the lowest arrangement that was found for it, with no symmetry number or entropy of conformers, so values are for one bond. Changes of conformer and of hydrogen bonds, the moves of protons away from an intermediate's centre or within the reactants' and products' complexes, and a metal's uptake of water are all taken to be fast.", "barriers_and_rates": "The barrier is the largest rise in free energy along the path, from the separate reactants, their complex, or any intermediate that is reached before that rise's top. B3LYP-D4, with estimated thermal terms, judges which minima off the path are so reached. But where such a minimum seemed deep enough to raise the barrier, and its way in lay within about 30 kJ/mol of that top, ωB97M-V at 25 °C settles it for all methods. Every method's barrier is along the path that is lowest by ωB97M-V, which needn't be its own lowest. Rates are Eyring's, with no tunnelling or recrossing. The continuum is that of pure water at 25 °C at every temperature, which is a rough stand-in for a hot or concentrated bath, and its own entropy is counted in the energy. Bringing molecules together costs a gas's entropy here, so a barrier from the separate reactants probably grows too fast with temperature, by roughly 15 kJ/mol in 100 K, and these rates give no reliable activation energy."}, "known_errors": "These calculations missed their check against measurements, in every method. On 31 measured rates of molecules in water, ωB97M-V's barriers are 13 kJ/mol (17%) off on average, which is over a hundredfold in rate. It orders 49 of 53 clearly different pairs of molecules' rates rightly, but its differences are about as far off as the measured ones are large. Against 19 etch rates of Si, Ge and their compounds, each taken as one site's barrier, it's 27 kJ/mol (30%) off, and orders only 16 of 21 clear pairs rightly, so it doesn't predict selectivities. Its 22 activation energies are 30 kJ/mol (51%) too low on average. No molecule tested an oxidation, fluoride's attack on Si, or any bond of Si or Ge but Si–O, and nothing tested HfO₂, ZrO₂, a low-k film or any III–V compound but AlN. Water's own path also runs in such a bath, so a barrier above water's doesn't mean that this etchant slows the step. In our own tests, three new searches in place of the one, with an earlier and less thorough way of following them up, moved 102 barriers by 4 kJ/mol (6%) on average, 13 of them by over 10, and by at most 26. Converging and vibrating the structures again in a triple-zeta basis on every atom moved 21 smaller cases' barriers by 1.2 kJ/mol (1.4%) on average, and by at most 4. The forces leave out the grid's response. Adding it, on a finer grid, moved 34 structures' free energies by 0.3 kJ/mol on average (0.4% of a typical barrier), and by at most 3.", "separate_reactants": {"about": "The zero of every level is the cluster alone at 1 mol/L, and the etchant together with its waters at 1 mol/L, each in the continuum.", "cluster": {"centre": "Si2", "centre's_charge": 0.93, "centre's_neighbours": [{"atoms": "Si2–F1", "group": "F, which leaves", "length_ang": 1.64, "bond_order": 0.6, "charge": -0.6, "hydrogen_bonds_accepted": 0}, {"atoms": "Si2–Si3", "group": "SiH₃", "length_ang": 2.348, "bond_order": 0.98, "charge": 0.37, "angle_from_the_leaving_atom": 109}, {"atoms": "Si2–H4", "group": "H", "length_ang": 1.483, "bond_order": 0.92, "charge": -0.16, "angle_from_the_leaving_atom": 106}, {"atoms": "Si2–H5", "group": "H", "length_ang": 1.483, "bond_order": 0.92, "charge": -0.16, "angle_from_the_leaving_atom": 106}], "highest_filled_eV": -10.294, "lowest_empty_eV": 0.876}, "etchant_with_its_waters": {"molecules": "HF + 4 H₂O", "highest_filled_eV": -11.544, "imaginary_modes_counted_as_real_per_cm": ["13i"]}}, "mechanism": "associative: the centre takes a new group, and the bond breaks afterwards", "lowest_path_found": [{"point": "the reactants' complex", "molecules": "Si₂H₅F + HF + 4 H₂O", "free_energy_at_25_C_kJ_per_mol": {"ωB97M-V": 27.2, "PBE0-D3(BJ)": 28.5, "r²SCAN-D4": 27.4, "LC-ωPBE-D3(BJ)": 27.9, "CCSD(T)": 33.2, "ωB97M-V in C-PCM": 29.7}, "energy_without_thermal_terms_by_ωB97M-V_kJ_per_mol": -28.4, "centre": "Si2", "centre's_charge": 0.9, "centre's_neighbours": [{"atoms": "Si2–F3", "group": "F, which leaves", "length_ang": 1.665, "bond_order": 0.55, "charge": -0.62, "hydrogen_bonds_accepted": 0}, {"atoms": "Si2–Si1", "group": "SiH₃", "length_ang": 2.347, "bond_order": 0.98, "charge": 0.35, "angle_from_the_leaving_atom": 104}, {"atoms": "Si2–H12", "group": "H", "length_ang": 1.478, "bond_order": 0.92, "charge": -0.16, "angle_from_the_leaving_atom": 102}, {"atoms": "Si2–H13", "group": "H", "length_ang": 1.479, "bond_order": 0.92, "charge": -0.17, "angle_from_the_leaving_atom": 102}]}, {"point": "held point 1", "what": "No lower saddle was found for this part, in which Si2–O6 forms. In its place this is the structure relaxed with Si2–O6 held apart, from which DFT falls to the bonded side when it's let go.", "force_left_on_that_bond_eV_per_ang": 0.14, "free_energy_at_25_C_kJ_per_mol": {"ωB97M-V": 36.9, "PBE0-D3(BJ)": 39.4, "r²SCAN-D4": 38.9, "LC-ωPBE-D3(BJ)": 37.3, "CCSD(T)": 39.1, "ωB97M-V in C-PCM": 44.5}, "energy_without_thermal_terms_by_ωB97M-V_kJ_per_mol": -12.6, "centre": "Si2", "centre's_charge": 0.9, "centre's_neighbours": [{"atoms": "Si2–F3", "group": "F, which leaves", "length_ang": 1.654, "bond_order": 0.58, "charge": -0.59, "hydrogen_bonds_accepted": 1}, {"atoms": "Si2–Si1", "group": "SiH₃", "length_ang": 2.353, "bond_order": 0.98, "charge": 0.36, "angle_from_the_leaving_atom": 107}, {"atoms": "Si2–O6", "group": "OH₂", "length_ang": 3.365, "bond_order": 0.03, "charge": -0.82, "hydrogen_bonds_accepted": 0, "angle_from_the_leaving_atom": 175}, {"atoms": "Si2–H12", "group": "H", "length_ang": 1.479, "bond_order": 0.93, "charge": -0.16, "angle_from_the_leaving_atom": 105}, {"atoms": "Si2–H13", "group": "H", "length_ang": 1.481, "bond_order": 0.93, "charge": -0.15, "angle_from_the_leaving_atom": 105}]}, {"point": "intermediate 1", "what": "an adduct", "molecules": "Si₂H₇OF + HF + 3 H₂O", "free_energy_at_25_C_kJ_per_mol": {"ωB97M-V": 29.8, "PBE0-D3(BJ)": 33.2, "r²SCAN-D4": 32.3, "LC-ωPBE-D3(BJ)": 30.9, "CCSD(T)": 36.9, "ωB97M-V in C-PCM": 35.5}, "energy_without_thermal_terms_by_ωB97M-V_kJ_per_mol": -27.9, "centre": "Si2", "centre's_charge": 0.88, "centre's_neighbours": [{"atoms": "Si2–F3", "group": "F, which leaves", "length_ang": 1.709, "bond_order": 0.48, "charge": -0.62, "hydrogen_bonds_accepted": 1}, {"atoms": "Si2–Si1", "group": "SiH₃", "length_ang": 2.346, "bond_order": 0.98, "charge": 0.34, "angle_from_the_leaving_atom": 100}, {"atoms": "Si2–O6", "group": "OH₂", "length_ang": 2.27, "bond_order": 0.23, "charge": -0.74, "hydrogen_bonds_accepted": 0, "angle_from_the_leaving_atom": 175}, {"atoms": "Si2–H12", "group": "H", "length_ang": 1.476, "bond_order": 0.92, "charge": -0.16, "angle_from_the_leaving_atom": 98}, {"atoms": "Si2–H13", "group": "H", "length_ang": 1.476, "bond_order": 0.92, "charge": -0.17, "angle_from_the_leaving_atom": 98}]}, {"point": "saddle 1", "what": "Between the two ends of its descents, Si2–F3 breaks, H14 moves from O4 to O6 and H16 moves from F5 to F3.", "unstable_mode_per_cm": "434i", "that_mode_mostly_changes": ["O4–H14", "O6–H14"], "free_energy_at_25_C_kJ_per_mol": {"ωB97M-V": 59.1, "PBE0-D3(BJ)": 59.0, "r²SCAN-D4": 54.8, "LC-ωPBE-D3(BJ)": 56.8, "CCSD(T)": 72.3, "ωB97M-V in C-PCM": 67.3}, "energy_without_thermal_terms_by_ωB97M-V_kJ_per_mol": 6.6, "centre": "Si2", "centre's_charge": 0.87, "centre's_neighbours": [{"atoms": "Si2–F3", "group": "F, which leaves", "length_ang": 1.922, "bond_order": 0.32, "charge": -0.61, "hydrogen_bonds_accepted": 1}, {"atoms": "Si2–Si1", "group": "SiH₃", "length_ang": 2.356, "bond_order": 0.96, "charge": 0.32, "angle_from_the_leaving_atom": 85}, {"atoms": "Si2–O4", "group": "OH", "length_ang": 1.843, "bond_order": 0.48, "charge": -0.82, "hydrogen_bonds_accepted": 1, "angle_from_the_leaving_atom": 172}, {"atoms": "Si2–H12", "group": "H", "length_ang": 1.479, "bond_order": 0.91, "charge": -0.18, "angle_from_the_leaving_atom": 85}, {"atoms": "Si2–H13", "group": "H", "length_ang": 1.48, "bond_order": 0.92, "charge": -0.16, "angle_from_the_leaving_atom": 89}], "other_changing_bonds": [{"atoms": "F3–H16", "length_ang": 1.412, "bond_order": 0.21}, {"atoms": "O4–H14", "length_ang": 1.288, "bond_order": 0.36}, {"atoms": "F5–H16", "length_ang": 0.992, "bond_order": 0.59}, {"atoms": "O6–H14", "length_ang": 1.146, "bond_order": 0.48}]}, {"point": "the products' complex", "molecules": "Si₂H₆O + HF₂⁻ + H₃O⁺ + 2 H₂O", "free_energy_at_25_C_kJ_per_mol": {"ωB97M-V": 44.5, "PBE0-D3(BJ)": 34.7, "r²SCAN-D4": 34.0, "LC-ωPBE-D3(BJ)": 38.5, "CCSD(T)": 52.4, "ωB97M-V in C-PCM": 51.8}, "energy_without_thermal_terms_by_ωB97M-V_kJ_per_mol": -5.9, "centre": "Si2", "centre's_charge": 0.86, "centre's_neighbours": [{"atoms": "Si2–F3", "group": "FH, which leaves", "length_ang": 3.637, "bond_order": 0, "charge": -0.59, "hydrogen_bonds_accepted": 1}, {"atoms": "Si2–Si1", "group": "SiH₃", "length_ang": 2.352, "bond_order": 0.96, "charge": 0.34}, {"atoms": "Si2–O8", "group": "OH", "length_ang": 1.67, "bond_order": 0.73, "charge": -0.9, "hydrogen_bonds_accepted": 1}, {"atoms": "Si2–H12", "group": "H", "length_ang": 1.488, "bond_order": 0.91, "charge": -0.17}, {"atoms": "Si2–H13", "group": "H", "length_ang": 1.483, "bond_order": 0.93, "charge": -0.15}], "imaginary_modes_counted_as_real_per_cm": ["41i"]}], "barrier": {"at_25_C_kJ_per_mol": {"ωB97M-V": 59.1, "PBE0-D3(BJ)": 59.0, "r²SCAN-D4": 54.8, "LC-ωPBE-D3(BJ)": 56.8, "CCSD(T)": 72.3, "ωB97M-V in C-PCM": 67.3}, "range_over_the_methods_kJ_per_mol": 17.5, "that_range_as_percent_of_ωB97M-V's_barrier": 30, "by_ωB97M-V_it_runs": "from the separate reactants to saddle 1", "its_parts_by_ωB97M-V_kJ_per_mol": {"energy_in_a_vacuum": 35.2, "the_continuum": -28.6, "zero_point_energy": 1.4, "thermal_enthalpy": -0.1, "minus_T_times_entropy": 51.1}, "the_same_rise_by_the_structures'_B3LYP-D4_kJ_per_mol": 68.7}, "rates": [{"celsius": 25, "barrier_by_ωB97M-V_kJ_per_mol": 59.1, "log10_of_the_rate_per_second_with_1_mol_per_L_of_etchant": {"ωB97M-V": 2.4, "PBE0-D3(BJ)": 2.5, "r²SCAN-D4": 3.2, "LC-ωPBE-D3(BJ)": 2.8, "CCSD(T)": 0.1, "ωB97M-V in C-PCM": 1.0}, "log10_of_the_dilute_rate_constant_from_the_separate_reactants_by_ωB97M-V_L_per_mol_s": 2.4}, {"celsius": 80, "barrier_by_ωB97M-V_kJ_per_mol": 68.9, "log10_of_the_rate_per_second_with_1_mol_per_L_of_etchant": {"ωB97M-V": 2.7, "PBE0-D3(BJ)": 2.7, "r²SCAN-D4": 3.3, "LC-ωPBE-D3(BJ)": 3.0, "CCSD(T)": 0.7, "ωB97M-V in C-PCM": 1.5}}], "other_minima": [{"point": "intermediate 2", "what": "an adduct", "molecules": "Si₂H₅F₂⁻ + H₃O⁺ + 3 H₂O", "free_energy_at_25_C_kJ_per_mol": {"ωB97M-V": 25.9, "PBE0-D3(BJ)": 28.0, "r²SCAN-D4": 21.6, "LC-ωPBE-D3(BJ)": 26.0, "CCSD(T)": 41.7, "ωB97M-V in C-PCM": 39.6}, "energy_without_thermal_terms_by_ωB97M-V_kJ_per_mol": -34.2, "centre": "Si2", "centre's_charge": 0.94, "centre's_neighbours": [{"atoms": "Si2–F3", "group": "F, which leaves", "length_ang": 1.801, "bond_order": 0.4, "charge": -0.65, "hydrogen_bonds_accepted": 1}, {"atoms": "Si2–Si1", "group": "SiH₃", "length_ang": 2.355, "bond_order": 0.95, "charge": 0.31, "angle_from_the_leaving_atom": 93}, {"atoms": "Si2–F5", "group": "F", "length_ang": 1.829, "bond_order": 0.38, "charge": -0.65, "hydrogen_bonds_accepted": 1, "angle_from_the_leaving_atom": 179}, {"atoms": "Si2–H12", "group": "H", "length_ang": 1.485, "bond_order": 0.9, "charge": -0.2, "angle_from_the_leaving_atom": 90}, {"atoms": "Si2–H13", "group": "H", "length_ang": 1.485, "bond_order": 0.91, "charge": -0.19, "angle_from_the_leaving_atom": 90}]}], "net_reaction": {"about": "That bond's reaction with the neutral reagent, between separate molecules in the continuum with no explicit water, each at 1 mol/L but for water, which is pure. Against eight measured equilibria, ωB97M-V's net reactions are 28 kJ/mol (109%) too favourable for the four in which HF replaces a borate's OH, and 6 (47%) off on average for the rest. Against the NBS tables (Wagman et al., J. Phys. Chem. Ref. Data 11, Suppl. 2, 1982), ωB97M-V in SMD hydrates a lone HF 14 kJ/mol (43%) too weakly, and a water 4 kJ/mol (16%) too strongly, which by itself makes the side with HF too high.", "smiles": "F[SiH2][SiH3] + O >> F + O[SiH2][SiH3]", "free_energy_at_25_C_kJ_per_mol": {"ωB97M-V": 32.1, "PBE0-D3(BJ)": 30.2, "r²SCAN-D4": 33.4, "LC-ωPBE-D3(BJ)": 30.9, "CCSD(T)": 31.8, "ωB97M-V in C-PCM": 29.2}, "energy_without_thermal_terms_by_ωB97M-V_kJ_per_mol": 41.1}, "other_saddles_or_held_points": {"about": "These are the structures' own B3LYP-D4 energies, with no thermal terms, above the reactants' complex. None is on the paths above.", "list": [{"between": ["the reactants' complex", "intermediate 2"], "is_a_saddle": true, "energy_kJ_per_mol": 8.6, "changing_bonds_ang": ["Si–F 2.29", "F–H 1.15", "O–H 1.56", "O–H 1.20", "O–H 1.02"]}, {"between": ["intermediate 2", "a side reaction's product"], "is_a_saddle": true, "energy_kJ_per_mol": 10.0, "changing_bonds_ang": ["Si–F 2.28", "F–H 1.15", "O–H 1.56", "O–H 1.02", "O–H 1.19"]}, {"between": ["the products' complex", "an adduct"], "is_a_saddle": true, "energy_kJ_per_mol": 44.0, "changing_bonds_ang": ["Si–F 2.25", "F–H 1.25", "O–H 1.11"]}, {"between": ["the reactants' complex", "an adduct"], "is_a_saddle": true, "energy_kJ_per_mol": 53.6, "changing_bonds_ang": ["Si–O 1.90", "O–H 1.08", "F–H 1.69", "F–H 1.12", "O–H 1.40", "O–H 1.24"]}]}, "starts_in_the_search": 9364, "series": ["Si–F, with H or SiH₃ on the centre, in which what changes is the number of SiH₃ groups on the centre", "SiH₂(SiH₃)–F with each etchant"], "structures_ang": {"the separate cluster": ["F 0.768 0.328 -2.106", "Si 0.997 -0.154 -0.556", "Si -1.007 0.138 0.632", "H 2.106 0.674 -0.023", "H 1.417 -1.574 -0.622", "H -2.090 -0.667 0.011", "H -0.794 -0.316 2.031", "H -1.397 1.571 0.634"], "the reactants' complex": ["Si 0.602 1.385 1.384", "Si -1.173 2.528 0.358", "F -1.387 3.884 1.300", "O 2.091 -2.202 0.052", "F 0.015 -3.310 0.532", "O -0.879 0.482 -1.195", "O -2.071 -1.626 -0.015", "O 1.588 -0.480 -1.904", "H 1.823 1.461 0.541", "H 0.261 -0.042 1.603", "H 0.910 2.002 2.702", "H -0.893 3.113 -0.971", "H -2.498 1.877 0.439", "H 1.938 -1.522 -0.672", "H 2.388 -1.699 0.827", "H 0.908 -2.827 0.336", "H -1.381 0.689 -1.999", "H -1.346 -0.296 -0.785", "H -1.352 -2.250 0.227", "H -2.455 -1.347 0.830", "H 0.706 -0.087 -1.682", "H 2.205 0.268 -1.907"], "held point 1": ["Si 1.869 -0.673 -0.301", "Si 0.572 -0.655 1.662", "F -0.260 -2.084 1.718", "O -1.842 1.716 -0.545", "F 0.119 3.111 -0.471", "O 2.120 2.308 1.272", "O -1.588 -0.478 -2.027", "O -1.860 -2.780 -0.564", "H 1.473 0.426 -1.214", "H 3.307 -0.546 0.039", "H 1.655 -1.972 -0.994", "H -0.469 0.394 1.710", "H 1.380 -0.632 2.904", "H -2.051 1.419 0.355", "H -0.705 2.500 -0.504", "H -1.339 -2.699 0.255", "H 1.834 2.575 2.158", "H 1.398 2.607 0.682", "H -1.713 0.879 -1.082", "H -0.760 -0.527 -2.528", "H -1.499 -3.564 -1.008", "H -1.640 -1.325 -1.518"], "intermediate 1": ["Si 0.810 -0.290 1.770", "Si 1.326 -1.213 -0.324", "F 0.414 -2.657 -0.250", "O -2.735 0.302 0.228", "F -1.527 1.638 -1.367", "O 2.551 0.678 -0.603", "O 0.908 2.778 -0.838", "O -2.315 -2.335 0.080", "H 2.061 -0.054 2.540", "H 0.115 1.014 1.612", "H -0.065 -1.191 2.567", "H 2.661 -1.820 -0.499", "H 0.696 -0.641 -1.530", "H -2.016 1.056 -0.674", "H -2.533 0.565 1.140", "H -1.374 -2.546 -0.083", "H 3.248 0.881 0.041", "H 1.995 1.502 -0.687", "H 1.101 3.340 -1.604", "H 0.023 2.393 -1.020", "H -2.548 -0.679 0.172", "H -2.795 -2.721 -0.670"], "saddle 1": ["Si 1.653 -0.760 -0.740", "Si 0.286 0.919 -1.666", "F 1.828 2.051 -1.487", "O -1.291 -0.036 -1.658", "F 1.799 2.798 0.794", "O -1.956 -0.267 0.670", "O -0.401 1.383 2.080", "O -1.300 -2.704 1.439", "H 0.965 -2.079 -0.632", "H 2.875 -0.958 -1.569", "H 2.107 -0.384 0.627", "H -0.399 1.937 -0.840", "H 0.334 1.115 -3.132", "H -1.684 -0.190 -0.441", "H -1.296 -0.892 -2.116", "H 1.857 2.529 -0.159", "H -1.726 -1.201 0.971", "H -1.367 0.357 1.194", "H 0.011 0.917 2.824", "H 0.336 1.846 1.636", "H -2.025 -3.345 1.358", "H -0.605 -3.038 0.848"], "the products' complex": ["Si -0.760 1.040 1.941", "Si -2.419 -0.432 1.157", "F 0.213 -2.905 0.725", "O 2.337 2.334 -0.605", "F 2.119 -1.707 0.282", "O -0.683 -0.149 -2.184", "O 1.774 -0.034 -1.505", "O -1.815 -1.419 -0.047", "H -1.288 1.874 3.054", "H 0.420 0.280 2.435", "H -0.312 1.943 0.847", "H -2.953 -1.254 2.276", "H -3.539 0.315 0.536", "H 1.566 2.749 -0.182", "H 2.593 2.946 -1.314", "H 1.117 -2.348 0.525", "H 1.972 0.899 -1.152", "H -0.819 -0.661 -2.997", "H 0.784 -0.079 -1.791", "H 1.925 -0.719 -0.748", "H -1.155 -0.647 -1.470", "H -1.076 -2.027 0.217"], "intermediate 2": ["Si -2.072 0.954 0.093", "Si -0.297 1.325 -1.409", "F 0.392 2.645 -0.396", "O 0.607 -0.724 1.993", "F -0.976 -0.008 -2.460", "O 1.311 -2.169 0.097", "O -0.534 -2.443 -1.584", "O 1.543 1.776 1.855", "H -1.897 1.606 1.420", "H -3.341 1.489 -0.485", "H -2.304 -0.498 0.332", "H 0.976 0.567 -1.299", "H -0.463 2.273 -2.539", "H -0.757 -1.546 -1.946", "H 0.906 -1.102 2.835", "H 2.052 -1.742 -0.369", "H 0.522 -2.274 -0.594", "H 1.020 -1.532 0.903", "H 0.987 0.201 1.954", "H -1.346 -2.765 -1.162", "H 1.167 2.158 1.027", "H 2.505 1.807 1.735"]}, "run_times": ["search by a learned potential (OrbMol-v2) plus a model of solvation, 2 runs (14 to 22 atoms): 386 to 1,298 s each on 16 vCPUs (AMD EPYC).", "convergence of saddles, with the descents to their ends, by B3LYP-D4 in C-PCM water, in PySCF, 11 runs (22 atoms): 108 to 589 s each on 8 vCPUs (AMD EPYC, Intel Xeon).", "relaxation of the lowest candidates by B3LYP-D4 in C-PCM water, in PySCF, 5 runs (22 atoms): 45 to 290 s each on 8 vCPUs (AMD EPYC, Intel Xeon).", "vibrations by B3LYP-D4 in C-PCM water, in PySCF, 7 runs (22 atoms): 325 to 475 s each on 16 vCPUs (AMD EPYC, Intel Xeon).", "def2-TZVPD single points in PySCF, in four functionals in SMD water, and in ωB97M-V also in C-PCM and a vacuum, 15 runs (2 to 22 atoms): 11 to 502 s each on 4 vCPUs (AMD EPYC, Intel Xeon).", "search by a learned potential (OrbMol-v2) plus a model of solvation, 4 runs (2 to 9 atoms): 10 to 26 s each on 4 vCPUs (AMD EPYC).", "relaxation of the lowest candidates by B3LYP-D4 in C-PCM water, in PySCF, 5 runs (2 to 14 atoms): 12 to 144 s each on 4 vCPUs (AMD EPYC).", "vibrations by B3LYP-D4 in C-PCM water, in PySCF, 5 runs (2 to 14 atoms): 7 to 233 s each on 4 vCPUs (AMD EPYC)."]}